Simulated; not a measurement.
{"formula": "Mg3Pd4Zn", "space_group": "I4/mmm", "property": "electric field gradients and quadrupole couplings", "method": {"name": "r²SCAN", "program": "our DFT code", "known_error": "In our tests on 74 crystals, 83 quadrupole couplings of various elements lay typically 10% from the measured ones, and within 25% four times in five, though small ones can be far off."}, "notes": ["The gradients are for atoms at rest. Vzz is the tensor's principal value of largest size. A coupling is the size of eQVzz/h, for the isotope's tabulated quadrupole moment Q (Stone, IAEA, INDC(NDS)-0833, 2021). A site's number counts its element's sites in the structure's order.", "The gradient at Pd is what is left of large parts that cancel. In our repeats of gradients over 0.3 × 10²¹ V/m² that passed our other checks, our DFT code's and VASP's sizes differed by over a quarter at 3 of 36 sites of Pd and 12 of 55 of Pt."], "caution": "Some of these results are doubtful; see the notes after them.", "structure": {"cell": {"a": 4.489, "c": 12.043}, "sites": [["Mg", "2a", 0, 0, 0], ["Mg", "4e", 0, 0, 0.2529], ["Pd", "8g", 0, 0.5, 0.122], ["Zn", "2b", 0, 0, 0.5]], "relaxed_in": "r²SCAN", "starting_structure": "a calculated one from the Alexandria database"}, "values": {"sites": {"Mg1": {"Vzz_1e21_V_per_m2": 0.11, "asymmetry": 0.0, "isotope": "25Mg", "quadrupole_coupling_size_MHz": 0.524, "highest_NQR_line_MHz": 0.157}, "Mg2": {"Vzz_1e21_V_per_m2": 0.42, "asymmetry": 0.0, "isotope": "25Mg", "quadrupole_coupling_size_MHz": 2.02, "highest_NQR_line_MHz": 0.606}, "Pd": {"Vzz_1e21_V_per_m2": 2.09, "asymmetry": 0.23, "isotope": "105Pd", "quadrupole_coupling_size_MHz": 33.3, "highest_NQR_line_MHz": 9.89}, "Zn": {"Vzz_1e21_V_per_m2": 1.02, "asymmetry": 0.0, "Vzz_axis": "along c (towards a neighbouring Mg)", "isotope": "67Zn", "quadrupole_coupling_size_MHz": 3.02, "highest_NQR_line_MHz": 0.905}}}, "ground_state": {"method": "r²SCAN", "program": "our DFT code", "energy_above_hull_meV_per_atom": 7, "magnetic_order": "none"}, "notes_on_the_results": {"notes": ["At Mg1, Mg2 and Pd, a coarser mesh of k-points may change the gradient by up to a quarter, or by 0.04 × 10²¹ V/m² where it is small."]}, "run_times": {"this_property": ["Our DFT code, r²SCAN single point with electric field gradients (8 atoms, 3,888 k-points): 16 s on 16 vCPUs (AMD EPYC).", "Our DFT code, r²SCAN single point with electric field gradients (8 atoms, 1,600 k-points): 23 s on 4 vCPUs (AMD EPYC).", "Together these used 5.8 vCPU-minutes."]}}